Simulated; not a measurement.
{"formula": "LaMn3Rh4O12", "space_group": "Im-3", "property": "phonon spectrum", "method": {"name": "harmonic phonons by finite displacements in r²SCAN+U", "program": "Our DFT code for the forces and phonopy 4.13 for the interpolation, with our own scripts for the force constants and sums", "known_error": "In our tests of r²SCAN, 11 of 136 crystals with a measured structure had an imaginary mode, and in 7 crystals whose lowest mode was at 20i to 73i cm⁻¹, VASP's lay within 9 cm⁻¹ of it."}, "notes": ["The force constants are from frozen waves at 3 distinct wavevectors, on a superlattice that is at least 13 Å across.", "The LO–TO splitting is from Born charges and ε∞ found by perturbation theory in our DFT code with PBEsol+U, on the crystal as relaxed in PBEsol+U, with a U of 3.9 eV on Mn, so the longitudinal modes and the highest frequency are less sure than the rest.", "The optical frequencies at Γ are without the shift of the longitudinal modes.", "The zone's boundary is listed only where a wave doubles the cell.", "The dispersion's lines are in the reciprocal axes of the conventional cell, and run from Γ up to the wave that doubles the primitive cell. A point with * is interpolated, which is least sure for the lowest branches, and can make a real mode imaginary. At ζ = 0 the longitudinal modes have their shift for that direction. A mode with * that lies below the lowest calculated one may be the interpolation's own error.", "A negative frequency is an imaginary one.", "The remaining notes are on the crystal's structure and ground state.", "In our tests on oxides, the gap in r²SCAN with a U missed measured ones by 0.5 eV on average, and was about as often too wide as too narrow.", "r²SCAN+U can choose the wrong magnetic order, or give one to a crystal that really has none."], "caution": "Some of these results are doubtful; see the notes after them.", "values": {"has_imaginary_modes": true, "most_imaginary_frequency_cm-1": -84, "most_imaginary_at": "N", "highest_frequency_cm-1": 670, "optical_frequencies_at_gamma_cm-1": [-75, -75, -75, 75, 75, 75, 114, 114, 114, 162, 164, 164, 164, 174, 174, 214, 214, 214, 247, 247, 247, 262, 262, 262, 287, 287, 341, 341, 341, 355, 355, 355, 372, 540, 540, 540, 562, 571, 571, 579, 580, 580, 580, 608, 608, 614, 614, 614, 621, 621, 621, 636, 636, 636, 659, 659, 659], "highest_longitudinal_frequency_at_gamma_cm-1": 670, "frequencies_at_zone_boundary_cm-1": {"N": [-84, -71, 19, 84, 86, 92, 96, 109, 114, 125, 130, 136, 150, 153, 185, 187, 199, 207, 217, 218, 221, 228, 230, 230, 239, 254, 267, 306, 316, 322, 324, 326, 332, 332, 341, 375, 543, 543, 545, 561, 567, 573, 582, 586, 587, 594, 601, 605, 612, 618, 620, 623, 624, 624, 632, 638, 644, 650, 654, 660], "H": [73, 73, 73, 80, 80, 80, 108, 108, 108, 133, 133, 133, 156, 156, 156, 166, 166, 166, 177, 177, 177, 241, 259, 259, 276, 276, 276, 286, 286, 286, 318, 318, 318, 341, 341, 371, 551, 551, 551, 569, 569, 569, 595, 595, 595, 607, 607, 607, 615, 615, 615, 620, 620, 624, 640, 642, 642, 642, 658, 658]}, "dispersion_cm-1": {"(ζ, 0, 0)": {"ζ = 0": [-75, -75, -75, 0, 0, 0, 75, 75, 75, 114, 114, 128, 162, 164, 164, 165, 174, 174, 214, 214, 220, 247, 247, 247, 262, 262, 263, 287, 287, 341, 341, 341, 355, 355, 372, 372, 540, 540, 540, 562, 571, 571, 579, 580, 580, 592, 608, 608, 614, 614, 614, 621, 621, 621, 636, 636, 641, 659, 659, 670], "ζ = 1/3*": [-87, -73, -50, 47, 48, 79, 87, 98, 100, 117, 118, 133, 161, 163, 163, 164, 172, 204, 205, 218, 219, 235, 239, 242, 250, 263, 265, 299, 303, 330, 332, 335, 342, 347, 352, 377, 534, 548, 550, 562, 569, 572, 573, 576, 596, 600, 605, 608, 611, 616, 618, 621, 622, 623, 633, 636, 643, 651, 653, 670], "ζ = 1/2*": [-83, -54, 19, 60, 69, 87, 97, 113, 119, 121, 122, 143, 156, 159, 161, 162, 170, 192, 209, 213, 228, 230, 231, 239, 251, 265, 266, 309, 312, 319, 319, 332, 334, 339, 342, 374, 540, 550, 557, 566, 568, 570, 572, 576, 587, 594, 612, 613, 618, 619, 619, 623, 624, 630, 631, 635, 644, 645, 646, 669], "ζ = 1": [73, 73, 73, 80, 80, 80, 108, 108, 108, 133, 133, 133, 156, 156, 156, 166, 166, 166, 177, 177, 177, 241, 259, 259, 276, 276, 276, 286, 286, 286, 318, 318, 318, 341, 341, 371, 551, 551, 551, 569, 569, 569, 595, 595, 595, 607, 607, 607, 615, 615, 615, 620, 620, 624, 640, 642, 642, 642, 658, 658]}, "(ζ, ζ, 0)": {"ζ = 0": [-75, -75, -75, 0, 0, 0, 75, 75, 75, 114, 114, 128, 162, 164, 164, 165, 174, 174, 214, 214, 220, 247, 247, 247, 262, 262, 263, 287, 287, 341, 341, 341, 355, 355, 372, 372, 540, 540, 540, 562, 571, 571, 579, 580, 580, 592, 608, 608, 614, 614, 614, 621, 621, 621, 636, 636, 641, 659, 659, 670], "ζ = 1/4*": [-82, -75, -59, 53, 58, 83, 87, 98, 104, 117, 120, 135, 151, 157, 168, 173, 190, 191, 213, 215, 225, 232, 241, 241, 254, 256, 264, 298, 304, 329, 331, 335, 344, 347, 348, 377, 538, 539, 545, 561, 568, 576, 584, 587, 591, 600, 602, 607, 612, 612, 614, 618, 622, 623, 636, 636, 644, 652, 654, 667], "ζ = 5/12*": [-84, -72, -16, 79, 81, 90, 96, 113, 114, 128, 128, 133, 149, 155, 177, 183, 200, 205, 213, 218, 224, 228, 232, 235, 242, 252, 267, 305, 315, 323, 323, 328, 333, 334, 342, 375, 542, 543, 544, 561, 566, 575, 583, 588, 590, 592, 603, 604, 611, 618, 618, 621, 624, 625, 633, 638, 645, 650, 651, 662], "ζ = 1/2": [-84, -71, 19, 84, 86, 92, 96, 109, 114, 125, 130, 136, 150, 153, 185, 187, 199, 207, 217, 218, 221, 228, 230, 230, 239, 254, 267, 306, 316, 322, 324, 326, 332, 332, 341, 375, 543, 543, 545, 561, 567, 573, 582, 586, 587, 594, 601, 605, 612, 618, 620, 623, 624, 624, 632, 638, 644, 650, 654, 660]}, "(ζ, ζ, ζ)": {"ζ = 0": [-75, -75, -75, 0, 0, 0, 75, 75, 75, 114, 114, 128, 162, 164, 164, 165, 174, 174, 214, 214, 220, 247, 247, 247, 262, 262, 263, 287, 287, 341, 341, 341, 355, 355, 372, 372, 540, 540, 540, 562, 571, 571, 579, 580, 580, 592, 608, 608, 614, 614, 614, 621, 621, 621, 636, 636, 641, 659, 659, 670], "ζ = 1/6*": [-76, -74, -74, 49, 49, 80, 87, 88, 88, 117, 117, 131, 157, 157, 170, 173, 184, 184, 216, 219, 219, 238, 238, 245, 259, 259, 259, 297, 297, 333, 333, 337, 349, 349, 352, 377, 540, 540, 540, 558, 577, 577, 582, 582, 585, 601, 606, 606, 611, 613, 613, 617, 621, 621, 637, 637, 643, 655, 655, 667], "ζ = 1/2*": [-75, -75, -75, 109, 109, 109, 115, 115, 115, 123, 123, 146, 146, 146, 186, 207, 207, 207, 226, 226, 226, 229, 237, 237, 244, 244, 244, 316, 316, 316, 326, 326, 326, 331, 331, 370, 540, 540, 540, 563, 581, 581, 581, 583, 583, 593, 593, 593, 622, 622, 622, 626, 626, 626, 641, 641, 641, 641, 641, 648], "ζ = 1": [73, 73, 73, 80, 80, 80, 108, 108, 108, 133, 133, 133, 156, 156, 156, 166, 166, 166, 177, 177, 177, 241, 259, 259, 276, 276, 276, 286, 286, 286, 318, 318, 318, 341, 341, 371, 551, 551, 551, 569, 569, 569, 595, 595, 595, 607, 607, 607, 615, 615, 615, 620, 620, 624, 640, 642, 642, 642, 658, 658]}}, "density_of_states": {"bin_width_cm-1": 40, "percent_of_modes": [1, 2, 8, 8, 6, 9, 7, 4, 9, 2, 0, 0, 0, 6, 11, 17, 6], "percent_imaginary": 4.3}, "mean_frequency_cm-1": null, "zero_point_energy_meV_per_atom": null, "vibrational_entropy_J_per_K_mol_atoms": null, "isochoric_heat_capacity_J_per_K_mol_atoms": null}, "structure": {"cell": {"a": 7.531}, "sites": [["La", "2a", 0, 0, 0], ["Mn", "6b", 0, 0.5, 0.5], ["Rh", "8c", 0.25, 0.25, 0.25], ["O", "24g", 0, 0.1722, 0.3127]], "relaxed_in": "r²SCAN+U (U = 1.7 eV on Mn)", "starting_structure": "a calculated one from the Open Quantum Materials Database"}, "ground_state": {"method": "r²SCAN+U", "program": "our DFT code", "energy_above_hull_meV_per_atom": 0, "magnetic_order": "antiferromagnetic"}, "notes_on_the_results": {"notes": ["There are imaginary modes at 2 of the 3 wavevectors that were calculated. The lowest calculated mode is 84i cm⁻¹ at N. It has 96% of its kinetic energy on O. O moves furthest. So the crystal would distort at 0 K, unless zero-point motion prevents it. Heat can make such a structure stable, which harmonic phonons can't show.", "The sums over the modes don't count as values, since they need every mode to be real. With every imaginary mode, which is 4.3% of all, taken as a real one of the same size, the sums over the zone give a mean frequency of 363 cm⁻¹, a zero-point energy of 67.4 meV per atom, and at 298 K an entropy of 20.4 and a heat capacity of 18.8 J/(K·mol of atoms). The lowest gap in the spectrum runs from 276 to 286 cm⁻¹.", "The forces are those of its calculated antiferromagnetic order at 0 K."]}, "run_times": {"this_property": ["Our DFT code, r²SCAN+U single point, 30 runs (spin-polarised): from 42 s (40 atoms, 128 k-points) to 14 min (80 atoms, 64 k-points) on 16 vCPUs (Intel Xeon), summing to 3.6 h.", "Our DFT code, PBEsol+U single point, 4 runs (40 atoms, spin-polarised): from 14 s (3×3×3 k-mesh) to 62 s (5×5×5 k-mesh) on 4 vCPUs, summing to 2.5 min.", "Our DFT code, PBEsol+U search for the lowest filling of the orbitals (40 atoms, 2×2×2 k-mesh, spin-polarised, light settings): 36 s on 4 vCPUs (Intel Xeon Platinum 8259CL).", "Our DFT code, PBEsol+U relaxation (40 atoms, 54 k-points, spin-polarised, 6 steps): 1.7 min on 4 vCPUs (Intel Xeon Platinum 8488C).", "Our DFT code, PBEsol+U single point with band energies (40 atoms, 5×5×5 k-mesh, bands at 32 k-points, spin-polarised): 4 s on one H100 GPU.", "Our DFT code, PBEsol+U single point with band energies (40 atoms, 5×5×5 k-mesh, bands at 17 k-points, spin-polarised): 41 s on 4 vCPUs (AMD EPYC 9R45).", "Our DFT code, PBEsol+U DFPT permittivity and Born charges with their ground state (40 atoms, 5×5×5 k-mesh, 6×6×6 k-mesh for the field's response in a reduced basis, spin-polarised): 7.0 min on 32 vCPUs (Intel Xeon).", "phonopy, phonon spectrum and thermal properties from given force constants (20 atoms): 3 s on 4 vCPUs (AMD EPYC).", "phonopy, phonon density of states from given force constants (20 atoms): 2 s on 4 vCPUs (AMD EPYC).", "phonopy, phonon dispersion from given force constants (20 atoms): 2 s on 4 vCPUs (AMD EPYC).", "Together these used 62 vCPU-hours and 4 s of an H100."]}}